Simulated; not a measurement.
{"formula": "Au2Ga", "space_group": "P2_1/m", "property": "plasma frequency and Fermi velocity", "method": {"name": "r²SCAN", "program": "The DFT code and BoltzTraP2 26.3.1", "known_error": "In our tests on 28 metals, its plasma frequencies missed the measured ones by 13% in the median and were mostly too high, most of all in the magnets Fe and FeSn, at 1.7 and 2.6 times the measured."}, "notes": ["BoltzTraP2 interpolated the bands from 3820 irreducible k-points. The sums over the Fermi surface are at 300 K, without spin–orbit coupling. The plasma frequency is Drude's, unscreened. All electrons are taken to have one mean free path λ, which isn't calculated. Correlations that make electrons heavier are left out."], "structure": {"cell": {"a": 5.614, "b": 3.603, "c": 5.635, "beta": 105.03}, "sites": [["Au", "2e", 0.1667, 0.25, 0.4158], ["Au", "2e", 0.1902, 0.25, 0.9203], ["Ga", "2e", 0.5807, 0.25, 0.7599]], "relaxed_in": "r²SCAN", "starting_structure": "a calculated one from the Alexandria database"}, "values": {"plasma_frequency_eV": 6.8, "rms_fermi_velocity_1e5_m_per_s": 10.5, "resistivity_times_mean_free_path_1e-16_ohm_m2": 11.6, "lowest_plasma_frequency_eV": 6.5, "highest_plasma_frequency_eV": 7.16, "resistivity_times_mean_free_path_along_best_axis_1e-16_ohm_m2": 9.91, "resistivity_times_mean_free_path_along_worst_axis_1e-16_ohm_m2": 13.1}, "ground_state": {"method": "r²SCAN", "program": "dft", "energy_above_hull_meV_per_atom": 3, "magnetic_order": "none"}, "notes_on_the_results": {"notes": ["The plasma frequency is 7.16 eV at 9° from [10−1], 6.73 along b and 6.50 at 9° from [101], with a root mean square of 6.80. On their own k-mesh, these sums have 0.30 states per eV and atom at the Fermi level.", "The resistivity times λ is 9.91 × 10⁻¹⁶ Ω m² at 15° from c, 12.1 along b and 13.1 at 15° from the normal to the bc plane, with a harmonic mean of 11.6."]}, "run_times": {"this_property": ["r²SCAN single point with band energies (6 atoms, 384 k-points, bands at 200 k-points): 34 s on 4 vCPUs (Intel Xeon).", "r²SCAN single point with band energies, 8 runs (6 atoms, 384 k-points): from 6 s (bands at 320 k-points) to 41 s (bands at 1,386 k-points) on 16 vCPUs, summing to 2.4 min.", "BoltzTraP2, band interpolation and Boltzmann transport, 3 runs (6 atoms, 5 bands): from 9 s (200 irreducible k-points) to 14 s (1,386 irreducible k-points) on 4 vCPUs (AMD EPYC), summing to 34 s.", "BoltzTraP2, band interpolation and Boltzmann transport (6 atoms, 5 bands, 3,820 irreducible k-points): 44 s on 32 vCPUs (AMD EPYC).", "Together these used 66 vCPU-minutes."]}}